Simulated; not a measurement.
{"formula": "Hf2InC", "space_group": "P6_3/mmc", "property": "sound speeds, the Debye temperature, and rough estimates of the thermal conductivity", "method": {"name": "Christoffel's equation for sound, starting from the crystal as relaxed in r²SCAN+D4", "program": "dft", "run_in": "r²SCAN+D4", "by_quantity": ["Debye temperature, longitudinal speed of sound, transverse speed of sound: r²SCAN+D4, from the elastic constants"], "in_general": "The elastic constants, from strained cells in the ground state's own method, give the speeds and the Debye temperature. Cahill's model gives the conductivity of a glass, and Slack's formula a rough one for the crystal, with no scattering calculated and the anharmonicity guessed from Poisson's ratio. In our test on 51 measured crystals, with r²SCAN's elastic constants, Slack's was typically off by a factor of 2.6, either way. The ground state's own program gives the stresses. Our own scripts fit the elastic constants to them, and apply the published formulas."}, "structure": {"cell": {"a": 3.309, "c": 14.754}, "sites": [["Hf", "4f", "1/3", "2/3", 0.5826], ["In", "2c", "1/3", "2/3", 0.25], ["C", "2a", 0, 0, 0]], "relaxed_in": "r²SCAN+D4", "starting_structure": "a calculated one from the Materials Project"}, "values": {"longitudinal_sound_speed_of_a_polycrystal_in_km/s": 4.92, "shear_sound_speed_of_a_polycrystal_in_km/s": 2.99, "Debye_mean_of_the_sound_speeds_in_km/s": 3.3, "highest_sound_speed_in_any_direction_in_km/s": 5.09, "lowest_sound_speed_in_any_direction_in_km/s": 2.82, "acoustic_impedance_of_a_polycrystal_in_MRayl": 56.5, "Debye_temperature_from_the_elastic_constants_in_K": 378, "least_lattice_thermal_conductivity_at_300_K_by_Cahill's_model_in_W/(m_K)": 0.82, "lattice_thermal_conductivity_at_300_K_by_Slack's_formula_in_W/(m_K)": null}, "notes_on_the_results": {"notes": ["Sound, from the elastic constants by the DFT code's r²SCAN+D4: in a polycrystal 4.92 km/s lengthwise and 2.99 in shear, from a bulk modulus of 141 GPa, a shear modulus of 103 GPa and a density of 11.49 g/cm³. Its acoustic impedance is 56.5 MRayl.", "The three waves' speeds in km/s are 5.09, 3.16 and 2.82 along a; 4.81, 2.82 and 2.82 along c. Over all directions they range from 2.82 to 5.09.", "Debye temperature: 378 K, from a mean speed of 3.30 km/s, which is over the single crystal's directions and weights the slowest waves most.", "Cahill's model gives 0.82 W/(m K) at 300 K for the conductivity that its lattice would have as a glass, which is roughly the least that it could have.", "In r²SCAN+D4 it is a metal, whose electrons carry and scatter heat, so Slack's estimate is left out.", "A scan of these strained cells with the program dftd4 found no sharp step in D4."]}, "run_times": {"this_calculation": ["r²SCAN+D4 relaxation in a fixed cell for the elastic constants, 5 runs (8 atoms, 2,000 k-points): from 16 s (3 steps) to 1.9 min (5 steps) on 16 vCPUs, summing to 5.5 min.", "dftd4, D4 dispersion coefficients under strain (8 atoms): 1 s on 4 vCPUs (AMD EPYC).", "Together these used 88 vCPU-minutes."]}}